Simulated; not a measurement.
{"formula": "FeAl6Ge2", "space_group": "P-62m", "property": "electric field gradients and quadrupole couplings", "method": {"name": "r²SCAN", "program": "dft", "known_error": "In our tests on 74 crystals, none a known magnet or with a U, 83 quadrupole couplings lay typically 10% from the measured ones, but small ones can be far off, and in four salts with nearly degenerate d orbitals Fe's Mössbauer splittings were mostly 1.6 to 3 times too large."}, "notes": ["The gradients are for atoms at rest. Vzz is the tensor's principal value of largest size. A coupling is the size of eQVzz/h, for the isotope's tabulated quadrupole moment Q (Stone, IAEA, INDC(NDS)-0833, 2021). A site's number counts its element's sites in the structure's order.", "The gradients are those of the magnetic state, whose order, uneven filling of the orbitals or slight distortion can give a site a gradient or an asymmetry that the structure's symmetry forbids. Where it makes a site's atoms differ, the largest is given. An NQR line leaves out the hyperfine field of that order, which would split it.", "The remaining notes are on the crystal's structure and ground state.", "r²SCAN puts the magnetic metals Cr, Fe and Co too low in energy beside many of their compounds, so one that has been made can seem unstable, most of all where that element is among its competing phases.", "r²SCAN can give a metal moments that are too large, or that the real one lacks, and can choose the wrong order."], "caution": "Some of these results are doubtful; see the notes after them.", "structure": {"cell": {"a": 6.725, "c": 3.629}, "sites": [["Fe", "1a", 0, 0, 0], ["Al", "3f", 0.3671, 0, 0], ["Al", "3g", 0.7527, 0, 0.5], ["Ge", "2d", "1/3", "2/3", 0.5]], "relaxed_in": "r²SCAN", "starting_structure": "a calculated one from the Alexandria database"}, "values": {"sites": {"Fe": {"Vzz_1e21_V_per_m2": 7.87, "asymmetry": 0.03}, "Al1": {"Vzz_1e21_V_per_m2": -3.21, "asymmetry": 0.28, "Vzz_axis": "at right angles to c (towards a neighbouring Fe)", "isotope": "27Al", "quadrupole_coupling_size_MHz": 11.4, "highest_NQR_line_MHz": 3.36}, "Al2": {"Vzz_1e21_V_per_m2": -1.48, "asymmetry": 0.87, "Vzz_axis": "along c", "isotope": "27Al", "quadrupole_coupling_size_MHz": 5.26, "highest_NQR_line_MHz": 1.42}, "Ge": {"Vzz_1e21_V_per_m2": 3.53, "asymmetry": 0.04, "isotope": "73Ge", "quadrupole_coupling_size_MHz": 16.7, "highest_NQR_line_MHz": 2.79}}}, "ground_state": {"method": "r²SCAN", "program": "dft", "energy_above_hull_meV_per_atom": 81, "magnetic_order": "antiferromagnetic", "kind_of_order_is_decided_in_this_method": false}, "notes_on_the_results": {"notes": ["By Löwdin's projections, Al1's p orbital along the axis of Vzz holds 0.74 electrons, and the two across it 0.55 each on average; Al2's p orbital along the axis of Vzz holds 0.76 electrons, and the two across it 0.65 each on average. These counts move charge from anions to cations, so they compare only between sites with like neighbours, and to about 0.03 electron. In our tests an imbalance of under 0.2 electron followed the gradient poorly.", "At Fe and Ge, a coarser mesh of k-points may change the gradient by up to a quarter, or by 0.04 × 10²¹ V/m² where it is small.", "Where the asymmetry is near 1, Vzz's sign and axis say little.", "The remaining notes are on the crystal's structure and ground state.", "The magnetic order is undecided, since the lowest states are too close to rank with confidence."]}, "run_times": {"this_property": ["r²SCAN single point with electric field gradients, 2 runs (18 atoms, spin-polarised): 22 s (300 k-points) and 50 s (672 k-points) on 16 vCPUs (AMD EPYC).", "r²SCAN single point (18 atoms, 300 k-points, spin-polarised): 23 s on 16 vCPUs (AMD EPYC).", "Together these used 25 vCPU-minutes."]}}